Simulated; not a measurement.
{"formula": "Sn2Se3S", "space_group": "Pm", "property": "infrared spectrum", "method": {"name": "r²SCAN+rVV10, from the harmonic vibrations at Γ and the Born charges, with the response to a field in r²SCAN", "program": "dft", "known_error": "In our tests of r²SCAN on 200 measured infrared and Raman lines of 41 crystals, half of the frequencies were within 1.6% and nine in ten within 7%, soft ones worst, but no intensity was compared with a measurement."}, "notes": ["By symmetry, the optical modes are 10A′ + 5A″, seen in both Raman and infrared spectra.", "Only a few kinds of bond are examined in naming a mode's motion, so it may also stretch others.", "The lines are at their harmonic, transverse frequencies. Stability away from Γ wasn't calculated. Intensities are areas, averaged over directions and for a mole of the formula as it's written. A relative one has the largest as 100. Brackets give the direction of the field that is absorbed. Only the main shares of the kinetic energy are given.", "The values leave out spin–orbit coupling."], "caution": "The crystal's structure or ground state is in some doubt; see the notes after the results.", "structure": {"cell": {"a": 6.179, "b": 3.786, "c": 6.551, "beta": 89.97}, "sites": [["Sn", "1a", 0, 0, 0], ["Sn", "1b", 0.0035, 0.5, 0.4957], ["Se", "1a", 0.2595, 0, 0.3298], ["Se", "1a", 0.7449, 0, 0.6635], ["Se", "1b", 0.2568, 0.5, 0.8321], ["S", "1b", 0.7692, 0.5, 0.1662]], "relaxed_in": "r²SCAN+rVV10", "starting_structure": "a calculated one from the Open Quantum Materials Database"}, "values": {"infrared_active_lines": 15, "strongest_line_cm-1": 154, "its_intensity_km_per_mol": 601, "total_intensity_km_per_mol": 1827, "highest_polar_longitudinal_frequency_cm-1": 307, "lines": [{"frequency_cm-1": 66, "symmetry": "A′ (⊥ b)", "relative_intensity": 0, "raman_active": true, "kinetic_energy": "Sn 69%, Se 27%"}, {"frequency_cm-1": 80, "symmetry": "A″ (∥ b)", "relative_intensity": 0, "raman_active": true, "kinetic_energy": "Sn 64%, Se 34%"}, {"frequency_cm-1": 113, "symmetry": "A″ (∥ b)", "relative_intensity": 2, "raman_active": true, "kinetic_energy": "Se 95%"}, {"frequency_cm-1": 132, "symmetry": "A′ (⊥ b)", "relative_intensity": 3, "raman_active": true, "kinetic_energy": "Se 90%"}, {"frequency_cm-1": 137, "symmetry": "A′ (⊥ b)", "relative_intensity": 0, "raman_active": true, "kinetic_energy": "Se 52%, Sn 45%"}, {"frequency_cm-1": 138, "symmetry": "A″ (∥ b)", "relative_intensity": 23, "raman_active": true, "kinetic_energy": "Se 69%, Sn 22%", "motion": "stretches Sn–Se"}, {"frequency_cm-1": 154, "symmetry": "A′ (⊥ b)", "relative_intensity": 100, "raman_active": true, "kinetic_energy": "Se 52%, Sn 46%", "motion": "stretches Sn–Se"}, {"frequency_cm-1": 158, "symmetry": "A″ (∥ b)", "relative_intensity": 75, "raman_active": true, "kinetic_energy": "Sn 48%, Se 47%", "motion": "stretches Sn–Se"}, {"frequency_cm-1": 170, "symmetry": "A′ (⊥ b)", "relative_intensity": 8, "raman_active": true, "kinetic_energy": "Se 82%", "motion": "stretches Sn–Se"}, {"frequency_cm-1": 186, "symmetry": "A′ (⊥ b)", "relative_intensity": 0, "raman_active": true, "kinetic_energy": "Se 90%", "motion": "stretches Sn–Se"}, {"frequency_cm-1": 200, "symmetry": "A″ (∥ b)", "relative_intensity": 41, "raman_active": true, "kinetic_energy": "S 76%, Sn 16%", "motion": "stretches Sn–S"}, {"frequency_cm-1": 214, "symmetry": "A′ (⊥ b)", "relative_intensity": 0, "raman_active": true, "kinetic_energy": "Se 56%, Sn 33%", "motion": "stretches Sn–Se"}, {"frequency_cm-1": 236, "symmetry": "A′ (⊥ b)", "relative_intensity": 18, "raman_active": true, "kinetic_energy": "S 45%, Se 32%, Sn 23%"}, {"frequency_cm-1": 247, "symmetry": "A′ (⊥ b)", "relative_intensity": 18, "raman_active": true, "kinetic_energy": "S 43%, Sn 36%, Se 21%"}, {"frequency_cm-1": 299, "symmetry": "A′ (⊥ b)", "relative_intensity": 15, "raman_active": true, "kinetic_energy": "S 70%, Sn 27%", "motion": "stretches Sn–S"}]}, "ground_state": {"method": "r²SCAN+rVV10", "program": "dft", "energy_above_hull_meV_per_atom": 6, "magnetic_order": "none"}, "notes_on_the_results": {"notes": ["The Born charges, as means over directions and each element's atoms, are 3.96 for Sn, −1.92 for Se and −2.15 for S. A line's dipole needn't follow from the mean Born charges, since their principal values run from 1.86 to 5.11 for Sn, from −2.59 to −0.82 for Se and from −2.77 to −1.12 for S.", "The remaining notes are on the crystal's structure and ground state.", "At its size, the gap in r²SCAN+rVV10 is typically 20 to 40% too narrow, by our tests, and can be under half the real one."]}, "run_times": {"this_property": ["r²SCAN+rVV10 finite-difference Γ-point phonons with their ground state (6 atoms, 144 k-points): 69 s on 16 vCPUs (Intel Xeon).", "r²SCAN DFPT permittivity and Born charges with their ground state (6 atoms, 144 k-points, further k-points of its own for the field's response): 33 s on 16 vCPUs (AMD EPYC).", "Together these used 27 vCPU-minutes."]}}